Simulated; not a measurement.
{"formula": "Hg4Se3S", "space_group": "Pmn2_1", "property": "Seebeck coefficient against doping and temperature", "of": {"carriers": "holes"}, "method": {"name": "Boltzmann equation at a constant relaxation time, on HSE06's bands with spin–orbit coupling, as our own script fitted them to its levels and r²SCAN's", "program": "The DFT code and BoltzTraP2 26.3.1", "known_error": "In our tests on five undoped semimetals at 300 K, it had the wrong sign in two, and missed the measured coefficients by 8 to 79 μV/K, while it gave another, Fe₂VAl, a false gap of about 1 eV. In later tests with the DFT code on ScAs and WSi₂, whose bands overlap by over 1 eV, it had the right signs, and missed their small coefficients by up to 7 μV/K. In our tests on 16 doped crystals with gaps under 1 eV in r²SCAN, it missed 66 measured coefficients by 20 μV/K in the median, and nine in ten by under 70."}, "notes": ["BoltzTraP2 interpolated the bands from 118 k-points that symmetry leaves distinct, and misses further points near the edges by about 3 meV.", "The undoped values hang on the gap, and the coefficient above all on the assumption that electrons and holes have the same relaxation time.", "Each mass is that of one parabolic band with as many holes and the same conductivity or Seebeck coefficient. Those are of the holes alone, and count the undoped crystal's own among them.", "The values without an axis are for grains of all orientations side by side.", "While one sign of carrier conducts, the coefficient depends on how the relaxation time changes with energy, and not on its length. The second set of values has scattering in proportion to the density of states, which in doped crystals missed measurements by more, nearly always falling short, and sometimes had the wrong sign.", "Doping only moves the Fermi level in the static crystal's bands, which is crude at 10²¹ per cm³. Phonon drag and polarons are left out, and whether the crystal can be so doped or so heated isn't calculated."], "caution": "Some of these results are doubtful; see the notes after them.", "values": {"net_doping_per_cm3": [1e+18, 1e+19, 1e+20, 1e+21], "seebeck_coefficient_microvolt_per_K": {"300 K": [-51, 156, 110, 42], "600 K": [-70, 30, 181, 78], "900 K": [-71, -26, 198, 107]}, "seebeck_coefficient_with_scattering_by_density_of_states_microvolt_per_K": {"300 K": [-122, -187, 2, 18], "600 K": [-60, -108, -177, 31], "900 K": [-43, -64, -157, 7]}, "seebeck_coefficient_by_axis_microvolt_per_K": {"a": {"300 K": [-37, 153, 99, 38], "600 K": [-60, 39, 170, 69], "900 K": [-64, -19, 188, 95]}, "b": {"300 K": [-52, 157, 109, 41], "600 K": [-68, 31, 180, 77], "900 K": [-68, -23, 197, 106]}, "c": {"300 K": [-75, 162, 128, 47], "600 K": [-86, 16, 199, 88], "900 K": [-83, -39, 213, 120]}}, "conductivity_over_relaxation_time_1e18_per_ohm_m_s": {"300 K": [0.38, 0.53, 3.1, 28], "600 K": [1.3, 0.99, 3.1, 28], "900 K": [2.4, 2.0, 3.3, 27]}, "conductivity_over_relaxation_time_by_axis_1e18_per_ohm_m_s": {"a": {"300 K": [0.46, 0.69, 3.7, 30], "600 K": [1.4, 1.1, 3.6, 28], "900 K": [2.5, 2.1, 3.6, 26]}, "b": {"300 K": [0.4, 0.55, 3.2, 28], "600 K": [1.3, 1.0, 3.2, 28], "900 K": [2.4, 2.0, 3.4, 27]}, "c": {"300 K": [0.27, 0.35, 2.4, 27], "600 K": [1.1, 0.81, 2.6, 27], "900 K": [2.2, 1.8, 2.9, 26]}}, "undoped_seebeck_coefficient_microvolt_per_K": {"300 K": -86, "600 K": -77, "900 K": -75}, "undoped_seebeck_coefficient_with_scattering_by_density_of_states_microvolt_per_K": {"300 K": -93, "600 K": -52, "900 K": -41}, "undoped_seebeck_coefficient_by_axis_microvolt_per_K": {"a": {"300 K": -75, "600 K": -67, "900 K": -68}, "b": {"300 K": -85, "600 K": -74, "900 K": -72}, "c": {"300 K": -106, "600 K": -92, "900 K": -86}}, "undoped_conductivity_over_relaxation_time_1e18_per_ohm_m_s": {"300 K": 0.49, "600 K": 1.4, "900 K": 2.5}, "undoped_conductivity_over_relaxation_time_by_axis_1e18_per_ohm_m_s": {"a": {"300 K": 0.57, "600 K": 1.5, "900 K": 2.6}, "b": {"300 K": 0.52, "600 K": 1.4, "900 K": 2.5}, "c": {"300 K": 0.37, "600 K": 1.2, "900 K": 2.3}}, "undoped_carriers_of_each_sign_per_cm3": {"300 K": 6.9e+17, "600 K": 2.8e+18, "900 K": 6.8e+18}, "fermi_level_below_the_valence_band_top_eV": {"300 K": [-0.04, 0.02, 0.11, 0.35], "600 K": [-0.12, -0.06, 0.08, 0.34], "900 K": [-0.19, -0.14, 0.03, 0.32]}, "conductivity_mass_in_electron_masses": {"300 K": [0.5, 0.6, 0.91, 1.0], "600 K": [0.8, 0.82, 0.93, 1.0], "900 K": [0.92, 0.92, 0.96, 1.1]}, "seebeck_mass_in_electron_masses": {"300 K": [0.44, 0.51, 0.87, 1.4], "600 K": [0.79, 0.81, 0.98, 1.3], "900 K": [1.0, 1.0, 1.1, 1.3]}, "highest_power_factor_over_relaxation_time_1e10_W_per_m_K2_s": {"300 K": 5.2, "600 K": 17, "900 K": 31}, "doping_at_that_power_factor_per_cm3": {"300 K": 7e+20, "600 K": 7e+20, "900 K": 8e+20}, "seebeck_coefficient_at_that_power_factor_microvolt_per_K": {"300 K": 51, "600 K": 93, "900 K": 122}, "with_a_coefficient_of_at_least_100_microvolt_per_K": {"highest_power_factor_over_relaxation_time_1e10_W_per_m_K2_s": {"300 K": 3.9, "600 K": 17}, "doping_at_that_power_factor_per_cm3": {"300 K": 1e+20, "600 K": 6e+20}, "seebeck_coefficient_at_that_power_factor_microvolt_per_K": {"300 K": 101, "600 K": 102}}, "gap_of_these_bands_eV": 0.01}, "structure": {"cell": {"a": 8.591, "b": 7.447, "c": 7.035}, "sites": [["Hg", "2a", 0, 0.1547, 0], ["Hg", "2a", 0, 0.8276, 0.4856], ["Hg", "4b", 0.244, 0.671, 0.0025], ["Se", "2a", 0, 0.1619, 0.6215], ["Se", "4b", 0.2486, 0.333, 0.1232], ["S", "2a", 0, 0.8319, 0.1219]], "relaxed_in": "r²SCAN+rVV10", "starting_structure": "a calculated one from the Alexandria database"}, "ground_state": {"method": "r²SCAN+rVV10", "program": "dft", "energy_above_hull_meV_per_atom": 34, "magnetic_order": "none"}, "notes_on_the_results": {"notes": ["The bands are r²SCAN's, corrected by a fit to HSE06's own levels at 59 k-points. Near the edges the fit misses a point that is left out of it by about 23 meV, on average.", "The bands have a gap of 0.01 eV, against next to no gap or overlap in r²SCAN with spin–orbit coupling. A narrow gap or an overlap can change much with the method, and these results with it. HSE06 was made self-consistent on a thin k-mesh, which can widen a narrow gap by about 0.05 eV.", "Within 0.3 eV of their top, the valence bands have maxima at a point near k = (0, 0, 0.05) (2 valleys) and at a point near k = (0, 0, 0.07) (2 valleys, 0.21 eV lower). Here k is in the reciprocal axes of the conventional cell. Near the valence band's top the fit misses one of HSE06's own levels by 68 meV, so a valley there may be only the fit's, and the holes' masses and coefficients may be well off. Valleys with a barrier of under 15 meV between them count as one.", "If the real crystal has a gap, even HSE06 may leave it too narrow or closed, since the structure was relaxed without one, which can move the bonds that set it.", "The undoped crystal's own electrons and holes change the coefficient by 10 μV/K or more up to 10¹⁹ per cm³ at 300 K, up to 10²⁰ at 600 K and up to 10²⁰ at 900 K, and the second set's often at heavier doping and lower temperature too. Those values, of which some even have their sign reversed, hang on the gap, and on giving electrons and holes the same relaxation time.", "The highest power factor is sought among the dopings of 10¹⁷ to 10²¹ per cm³ that give the coefficient the carriers' own sign, and leave the Fermi level within 0.5 eV of the gap. At 300 and 600 K its coefficient is under 100 μV/K in size, so the carriers' own conduction of heat would leave a poor thermoelectric.", "The remaining notes are on the crystal's structure and ground state.", "The ground state's bands, in r²SCAN+rVV10, touch or overlap only slightly, and that functional can close a real gap."]}, "run_times": {"this_property": ["r²SCAN single point (16 atoms, 24 k-points): 18 s on 4 vCPUs (AMD EPYC).", "r²SCAN single point (16 atoms, 200 k-points): 22 s on 16 vCPUs (AMD EPYC).", "r²SCAN single point with band energies (16 atoms, 96 k-points, bands at 126 k-points): 43 s on 16 vCPUs (AMD EPYC).", "r²SCAN single point with band energies, 2 runs (16 atoms, 96 k-points): 48 s (bands at 4 k-points) and 49 s (bands at 7 k-points) on 4 vCPUs (AMD EPYC).", "r²SCAN+SOC single point with band energies, 6 runs (16 atoms, 120 k-points): from 80 s (bands at 5 k-points) to 1.8 min (bands at 33 k-points) on 16 vCPUs, summing to 9.3 min.", "Gaussian-process model of a hybrid's correction to the bands, 5 runs: 2 to 3 s each on 4 vCPUs (AMD EPYC), summing to 11 s.", "HSE06+SOC single point with band energies, 9 runs (16 atoms, 8 k-points, bands at 6 k-points, light settings): 2.2 to 3.2 min each on 32 vCPUs (AMD EPYC), summing to 25 min.", "BoltzTraP2, band interpolation and Boltzmann transport (16 atoms, 14 bands, 118 irreducible k-points): 8 s on 4 vCPUs (AMD EPYC).", "BoltzTraP2, band interpolation and search for valleys (16 atoms, 14 bands, 118 irreducible k-points): 6 s on 4 vCPUs (AMD EPYC).", "Together these used 16 vCPU-hours."]}}